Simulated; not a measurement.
{"formula": "LaSbF8", "space_group": "P2_1/m", "property": "Mössbauer parameters", "of": {"nucleus": "121Sb"}, "method": {"name": "r²SCAN", "program": "dft", "known_error": "In our tests its isomer shifts missed 16 measured ones by 0.5 mm/s on average, and its quadrupole couplings missed 83 measured ones of various elements, three of them Sb's, by 10% in the median."}, "notes": ["The parameters are for atoms at rest. Velocities are for the γ ray of 37.13 keV. The coupling is eQVzz, for the ground level's tabulated quadrupole moment Q of −543 mb (Stone, IAEA, INDC(NDS)-0833, 2021).", "The isomer shift is against InSb, from the density at the nucleus by a straight line that is fitted to the measured shifts of 16 sites. In our tests that line put InSb itself at +0.47 mm/s, and not at zero. How well it ranks similar crystals hasn't been tested.", "Spin–orbit coupling is left out, which can move the gradients at and beside Sb. In our tests it moved some heavy elements' by next to nothing, and Bi's in Bi₂Se₃ by over half.", "The remaining notes are on the crystal's structure and ground state.", "The gap of a halide in r²SCAN is typically 25 to 35% too narrow, by our tests."], "structure": {"cell": {"a": 6.434, "b": 6.782, "c": 7.307, "beta": 105.86}, "sites": [["La", "2e", 0.0855, 0.25, 0.415], ["Sb", "2e", 0.6945, 0.25, 0.8082], ["F", "2e", 0.4591, 0.25, 0.9086], ["F", "2e", 0.5089, 0.25, 0.5567], ["F", "2e", 0.8826, 0.25, 0.0611], ["F", "2e", 0.9497, 0.25, 0.7239], ["F", "4f", 0.1967, 0.5255, 0.6045], ["F", "4f", 0.2839, 0.0296, 0.2035]], "relaxed_in": "r²SCAN", "starting_structure": "a guess, made by putting other elements into another crystal's structure, and relaxing or resizing it with learned potentials"}, "values": {"sites": {"Sb": {"isomer_shift_mm_per_s": 10.07, "quadrupole_coupling_mm_per_s": 2.63, "Vzz_1e21_V_per_m2": -6.0, "asymmetry": 0.3, "Vzz_axis": "towards a neighbouring F"}}}, "ground_state": {"method": "r²SCAN", "program": "dft", "energy_above_hull_meV_per_atom": 0, "magnetic_order": "none"}, "notes_on_the_results": {"notes": ["By Löwdin's projections, Sb's valence shell holds 0.87 s and 1.45 p electrons, of which the p orbital along the axis of Vzz holds 0.48 electrons, and the two across it 0.48 each on average. These counts move charge from anions to cations, so they compare only between sites with like neighbours, and to about 0.03 electron. In our tests an imbalance of under 0.2 electron followed the gradient poorly. In a few test crystals an s electron was worth about −19 mm/s of shift, and a p electron +1."]}, "run_times": {"this_property": ["r²SCAN single point with electric field gradients (20 atoms, 120 k-points): 9 s on 16 vCPUs (AMD EPYC).", "r²SCAN single point (20 atoms, 120 k-points): 10 s on 16 vCPUs (AMD EPYC).", "Together these used 5.1 vCPU-minutes."]}}